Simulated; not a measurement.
{"property": "adsorption energy", "adsorbate": "SiMeCl3", "adsorbate_name": "trichloro(methyl)silane", "adsorbate_formula": "CH3Cl3Si", "surface": "bare Cu(111)", "series": ["Adsorption of the methylchlorosilanes on bare Cu(111), changing the number of Cl", "Adsorption of SiMeCl3 on the close-packed faces of bare metals, changing the metal", "Adsorption of SiMeCl3 on the metals, nitrides and oxides that meet in selective deposition, changing the surface"], "definition": "The energy of the slab with one adsorbate, less those of the relaxed clean slab and the free adsorbate, so that a negative one means binding. It has no zero-point, thermal or spin–orbit term.", "method": "Plane-wave PAW DFT, with a dipole correction and Gaussian smearing of 0.2 eV, extrapolated to none. r²SCAN+rVV10 relaxed the slabs at a cutoff of 570 eV with a shifted 2×2 mesh, and their energies are single points with a shifted 4×4 mesh. rev-vdW-DF2 and vdW-DF2 each relaxed the lowest structure and its references again, with no search of its own (so a looser form may be lower in it) and with the slab scaled to its own lattice, at 510 eV (570 for vdW-DF2). The free adsorbate is in a box, at Γ with 0.01 eV of smearing. The DFT code's cutoffs are the middle of a smooth edge, and its single points have its search for lower electronic states. The slab's runs have no spin.", "slab": "The slab was cut from the bulk crystal, with 4 atomic layers. The lowest 2 are held at the bulk's places. Its cell has 64 Cu, and one adsorbate on one side, which is 1.14 per nm².", "search": "The learned potential PET-MAD with D3 and another learned potential proposed poses from 240 starts and 48 further moves. DFT took a few steps in 12 trials, and went on to relax 6. The search was for the whole molecule, and didn't look for its reactions, whose products may lie much lower. Starts were put in contact, so a barrier may lie between the gas and a structure here.", "known_errors": "Against 16 measured energies of NH₃ and small organic molecules on Cu, Ag, Au and Pt, r²SCAN+rVV10 failed our check. It missed them by 0.22 eV on average (31% of their mean), always binding too strongly, and changes between like cases by 0.22 eV (42%). The other methods' errors in the energies were 11% in rev-vdW-DF2, 34% in vdW-DF2 and 55% in RPBE (4 cases). None of those adsorbates had Cl or Si. Against the RPA on its own structures, on Cu, Ru, Mo and TiN, r²SCAN+rVV10 bound molecules more strongly by 0.42 eV on average (44%, in 38 cases), and atoms and radicals by 0.45 eV (12%, in 17). rev-vdW-DF2 did so by 21% and 13%. In 70 random cases, two searches that were at least as thorough as this one differed by over 0.05 eV in five (by up to 1.2 eV, or about 50%), and in a sixth only one of them found a minimum with the molecule whole. So a lower structure is missed in a few per cent or more. In 25 cases, 1.3 to 2 times the area moved the energy by 0.02 eV on average (1%), and 0.19 at most. On ten metallic faces two more held layers moved CO's and O's energies by 0.06 eV on average (2%), and by 0.13 at most.", "adsorption_energy_eV": {"r²SCAN+rVV10": -0.53, "rev-vdW-DF2": -0.41, "vdW-DF2": -0.38}, "agreement": "The 3 functionals agree on the sign. They span 0.15 eV, or 28% of r²SCAN+rVV10's value.", "lower_product_from_another_start": {"about": "So in r²SCAN+rVV10 the whole adsorbate is at best metastable. The barrier to this wasn't calculated and may be high, and other products may lie lower.", "binding": "It is split into CH3Cl2Si (bonded to the surface's Cu) and Cl (bonded to the surface's Cu). Within the adsorbate 1 Si–Cl bond opened.", "energy_from_the_same_zero_eV": {"r²SCAN+rVV10": -1.31, "rev-vdW-DF2": -0.94, "vdW-DF2": -0.37}}, "log10_of_the_desorption_rate_per_s": {"about": "Only an estimate, which takes the binding energy for the barrier. Its prefactor of 1e16 per second is assumed, and could be off by two or three powers of ten. Each 0.1 eV of error in the energy is about another, and r²SCAN+rVV10 mostly binds too strongly, so the true rate is probably higher, and may lie outside the range. A reaction may come first.", "150 °C": {"r²SCAN+rVV10": 10, "range_over_the_functionals": [10, 11]}, "300 °C": {"r²SCAN+rVV10": 11, "range_over_the_functionals": [11, 13]}}, "in_r²SCAN+rVV10": {"geometry": {"about": "A bond here is a distance within 0.4 Å of the sum of two covalent radii, or 0.3 Å with H, and a partial one within about 0.7 Å.", "binding": "Its Cl is near enough to the surface's Cu for a long or partial bond.", "bonds_to_the_surface": {"adsorbate Cl (which had bonds to 1 Si) to surface Cu": {"ang": [2.99], "bond_index_ICOBI": [0.03]}}, "height_of_its_lowest_Cl_over_the_outermost_Cu_ang": 2.99, "its_most_changed_bonds_free_and_adsorbed_ang": {"Si–Cl": [[2.039, 2.053], [2.04, 2.052], [2.04, 2.036]], "Si–C": [[1.838, 1.833]], "C–H": [[1.091, 1.096], [1.091, 1.091], [1.091, 1.091]]}, "largest_move_in_the_slab_but_for_H_ang": {"Cu": 0.02}, "shortest_distance_to_its_periodic_images_ang": 6.2}, "parts_of_the_energy_eV": {"straining_the_slab": 0.01, "straining_the_adsorbate": 0.0, "between_its_periodic_images_without_the_slab": -0.01, "joining_the_two_in_those_shapes": -0.53}, "rVV10's_term_within_the_whole_eV": -0.39, "bader_charges_e": {"net_on_the_adsorbate's_atoms": -0.03, "at_its_closest_bonds_before_and_after": {"adsorbate Cl (which had bonds to 1 Si)": [-0.78, -0.78], "surface Cu": [-0.03, 0.03]}}, "dipole_of_the_free_adsorbate_debye": 1.95, "work_function_clean_and_covered_eV": [4.93, 4.46], "d_band_centre_of_the_clean_site_from_the_fermi_level_eV": {"Cu": -2.61}, "other_relaxed_structures": [{"binding": "No atom of it is within bonding distance of the surface, and it has no ordinary hydrogen bond.", "energy_from_the_same_zero_eV": -0.51}], "structure": {"about": "In Å, from the slab's nearest atom, with z along the outward normal.", "cell_ang": [[10.07, 0.0, 0.0], [-5.035, 8.721, 0.0], [0.0, 0.0, 27.0]], "adsorbate": ["Si 1.22 -0.69 3.87", "C -0.33 0.26 3.62", "H -0.24 1.25 4.08", "H -1.17 -0.27 4.07", "H -0.53 0.38 2.55", "Cl 2.82 0.27 3.01", "Cl 1.09 -2.55 3.01", "Cl 1.64 -0.94 5.84"], "nearest_atoms_of_the_slab": ["Cu 0.00 0.00 0.00", "Cu 2.53 0.00 0.04", "Cu 1.26 -2.19 0.04", "Cu -1.25 2.18 0.02", "Cu -2.51 0.00 0.02", "Cu 1.26 2.18 0.01", "Cu 0.00 -4.37 0.01", "Cu -1.26 -2.18 0.01", "Cu 3.79 2.18 0.01", "Cu 5.05 0.00 0.01", "Cu 2.53 -4.37 0.01"]}}, "as_the_other_functionals_relaxed_it": {"rev-vdW-DF2": {"lattice_longer_by_percent": 1.3, "binding": "No atom of it is within bonding distance of the surface, and it has no ordinary hydrogen bond.", "distance_from_its_Cl_to_Cu_ang": 3.15}, "vdW-DF2": {"lattice_longer_by_percent": 5.4, "binding": "No atom of it is within bonding distance of the surface, and it has no ordinary hydrogen bond.", "distance_from_its_Cl_to_Cu_ang": 3.51}}, "orbital_levels_from_the_vacuum_eV": {"about": "An empty level within 1.2 eV of the vacuum is left out.", "r²SCAN+rVV10": {"free_adsorbate": {"highest_filled": -8.11}}}, "runs_below": "They are those on the slab with its adsorbate, and any that ran out of memory. The references' had like inputs, and are left out with their warnings. The first steps were stopped after six on purpose, which the DFT code can call a failure.", "run_times": ["relaxations with a learned potential, and not DFT (72 atoms): 22 s on one shared H100.", "search for poses with the learned potential PET-MAD-S 1.6.0 and D3 (72 atoms): 1,060 s on 16 vCPUs (AMD EPYC).", "r²SCAN+rVV10 first steps from several poses in the DFT code, 4 runs (72 atoms): 410 to 879 s each on 8 vCPUs (AMD EPYC).", "r²SCAN+rVV10 relaxation, 5 runs (72 atoms): 96 to 931 s each on 8 vCPUs (AMD EPYC, Intel Xeon).", "r²SCAN+rVV10 single point, 3 runs (72 atoms): 255 to 836 s each on 16 vCPUs (AMD EPYC).", "rev-vdW-DF2 relaxation, 2 runs (72 atoms): 324 to 492 s each on 8 vCPUs (AMD EPYC).", "rev-vdW-DF2 single point, 2 runs (72 atoms): 77 to 83 s each on 16 vCPUs (AMD EPYC).", "vdW-DF2 relaxation, 2 runs (72 atoms): 690 to 826 s each on 8 vCPUs (AMD EPYC).", "vdW-DF2 single point, 2 runs (72 atoms): 111 to 117 s each on 16 vCPUs (AMD EPYC)."]}